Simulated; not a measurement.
{"formula": "RbCr5S8", "space_group": "C2/m", "property": "effective masses", "method": {"name": "r²SCAN without spin–orbit coupling or phonons, as the bare bands' conductivity masses, averaged over each edge's carriers at 300 K", "program": "The DFT code and BoltzTraP2 26.3.1", "known_error": "We have no test on magnets, whose masses depend strongly on the functional."}, "notes": ["A carrier's mass is the harmonic mean over directions.", "The distance to the next band is the least at one k-point, among the states within 0.1 eV of the edge.", "The moments are held in their order, which a real crystal may have lost at 300 K. Another order, even of nearly the same energy, can halve or double a heavy mass.", "Values are capped at 50 mₑ. A heavier mass is only rough, and the interpolation's noise can make it far too light.", "The remaining notes are on the crystal's structure and ground state.", "r²SCAN can choose the wrong magnetic order, or give one to a crystal that really has none."], "caution": "Some of these results are doubtful; see the notes after them.", "structure": {"cell": {"a": 18.008, "b": 3.501, "c": 8.736, "beta": 105.38}, "sites": [["Rb", "2a", 0, 0, 0], ["Cr", "2d", 0, 0.5, 0.5], ["Cr", "4i", 0.1607, 0, 0.481], ["Cr", "4i", 0.2051, 0, 0.8331], ["S", "4i", 0.0761, 0, 0.6496], ["S", "4i", 0.2605, 0, 0.3414], ["S", "4i", 0.3281, 0, 0.015], ["S", "4i", 0.4126, 0, 0.6665]], "relaxed_in": "r²SCAN", "starting_structure": "a measured one from the Crystallography Open Database"}, "values": {"electron_mass_mₑ": 1.4, "electron_masses_by_direction_mₑ": {"at 24° from [101]": 0.52, "along b": 5.8, "at 16° from [10−1]": 31}, "electron_density_of_states_mass_mₑ": 2.6, "effective_density_of_conduction_states_at_300_K_per_cm3": 1e+20, "distance_to_the_next_conduction_band_of_its_spin_eV": 0.09, "hole_mass_mₑ": 1.7, "hole_masses_by_direction_mₑ": {"at 14° from [10−1]": 0.64, "along b": 4.2, "at 25° from [101]": "over 50"}, "hole_density_of_states_mass_mₑ": 3.8, "effective_density_of_valence_states_at_300_K_per_cm3": 1.9e+20, "distance_to_the_next_valence_band_of_its_spin_eV": 0.09}, "ground_state": {"method": "r²SCAN", "program": "dft", "energy_above_hull_meV_per_atom": 0, "magnetic_order": "antiferromagnetic"}, "notes_on_the_results": {"notes": ["Holes: 0.64 mₑ at 14° from [10−1], 4.18 along b and 180 at 25° from [101], with a harmonic mean of 1.65. Their density-of-states mass, with all bands and valleys, is 3.84 mₑ. At the edge's own wavevector, the next band of its spin lies 0.30 eV lower. Among the states within 0.1 eV of the edge, that vertical distance falls to about 0.09 eV.", "The gap of these bands, 1.21 eV, is well under HSE06's, 2.04, but HSE06 can overstate the gaps of such compounds, so either may be the nearer.", "The magnetic cell is twice as large as the crystal's primitive cell. That folds the bands, so the next band can be the same one, brought from another wavevector.", "The remaining notes are on the crystal's structure and ground state.", "Without a U, the gap in r²SCAN of a compound with moments on an open d shell can be several times too narrow."]}, "run_times": {"this_property": ["r²SCAN single point with band energies, 6 runs (28 atoms, 96 k-points, spin-polarised): from 23 s (bands at 1 k-point) to 1.8 min (bands at 320 k-points) on 16 vCPUs (AMD EPYC), summing to 7.5 min.", "BoltzTraP2, band interpolation and Boltzmann transport (28 atoms, 22 bands, 431 irreducible k-points): 3 s on 4 vCPUs (AMD EPYC).", "Together these used 2.0 vCPU-hours."]}}